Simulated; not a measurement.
{"formula": "InNpBr4", "space_group": "C2/c", "property": "orbital make-up of the electronic states", "method": {"name": "r²SCAN+U (U = 1 eV on Np), with Löwdin's projections of the states", "program": "dft", "known_error": "We haven't tested it with a U on an f shell, and without a U another choice of orbitals often changes a share by 10 to 60% of itself, and typically moves a centre by 0.1 eV, or by 0.3 for an early metal's d and 0.7 for a metal's p."}, "notes": ["The DFT code projects the states on free atoms' orbitals, made orthogonal by Löwdin's method, and our own script averages over energy, so counts and shares are approximate.", "A shell's centre is the mean energy of the middle 80% of its filled states, over all its element's atoms, and its marks are the means around their 10% and 90% points. Its count includes its share of the bonds, so a formally empty shell has one too.", "Energies are from the valence-band top, and states are counted down to −12 eV, or −17 for In 5s, In 5p, Np 6d and Br 4p. A shell may have gaps between its marks, so its centre is a mean and needn't be a level. Weight in a distant band can pull a mark far out, and the centre too.", "The U lowers the filled states of the shell that it acts on and raises the empty ones, so these figures depend on its size.", "In reality the 5f states of Np are much changed by spin–orbit coupling and by correlation, which are left out, so their figures are only a rough guide.", "The shares of the highest filled and the lowest empty state are means over any states that are degenerate with them. Those within 0.3 eV can differ, since a flatter band nearby can outweigh that state.", "The rest of the states lies in shells that aren't named, such as most elements' outer s, or in no orbital, as between the atoms. Most metals' empty p shells aren't projected on, so their neighbours' counts and shares take in part of that weight.", "The d shell of Np is wide enough to take in part of the neighbours' states, so its weight in the filled states can be too high.", "These states are calculated without spin–orbit coupling, which would split Br 4p and In 5p.", "The remaining notes are on the crystal's structure and ground state.", "The ground state's moments on neptunium are the spins alone, without the orbital moments that spin–orbit coupling brings. The real moments on neptunium, and their order, may be quite different, or they may vanish.", "r²SCAN+U can choose the wrong magnetic order, or give one to a crystal that really has none."], "caution": "The crystal's structure or ground state is in some doubt; see the notes after the results.", "structure": {"cell": {"a": 10.001, "b": 15.486, "c": 7.352, "beta": 126.91}, "sites": [["In", "4e", 0, 0.1514, 0.25], ["Np", "4e", 0, 0.5855, 0.25], ["Br", "8f", 0.1594, 0.2845, 0.6672], ["Br", "8f", 0.223, 0.4634, 0.2305]], "relaxed_in": "r²SCAN+U (U = 1 eV on Np)", "starting_structure": "a calculated one from the Alexandria database"}, "values": {"filled_shells": {"In 5s": {"electrons_per_atom": 1.9, "centre_eV": -2.3, "lower_mark_eV": -4.3, "upper_mark_eV": -0.3}, "In 5p": {"electrons_per_atom": 0.8, "centre_eV": null, "lower_mark_eV": null, "upper_mark_eV": -1.3}, "Np 6d": {"electrons_per_atom": 1.7, "centre_eV": null, "lower_mark_eV": null, "upper_mark_eV": -1.8}, "Np 5f": {"electrons_per_atom": 4.2, "centre_eV": -0.44, "lower_mark_eV": -1.8, "upper_mark_eV": -0.1}, "Br 4p": {"electrons_per_atom": 5.3, "centre_eV": -2.46, "lower_mark_eV": -3.7, "upper_mark_eV": -1.4}}, "shares_within_0.3_eV_of_the_valence_band_top_percent": {"Np 5f": 68, "Br 4p": 20, "In 5s": 9, "Np 6d": 1, "In 5p": 1, "the rest": 1}, "shares_within_0.3_eV_of_the_conduction_band_bottom_percent": {"Np 5f": 94, "Br 4p": 2, "Np 6d": 1, "In 5p": 1, "the rest": 1}, "shares_of_the_highest_filled_state_percent": {"Np 5f": 43, "Br 4p": 34, "In 5s": 20, "In 5p": 1, "Np 6d": 1, "the rest": 1}, "shares_of_the_lowest_empty_state_percent": {"Np 5f": 96, "Np 6d": 2, "In 5p": 1, "Br 4p": 1, "the rest": 1}}, "ground_state": {"method": "r²SCAN+U", "program": "dft", "energy_above_hull_meV_per_atom": 47, "magnetic_order": "antiferromagnetic", "kind_of_order_is_decided_in_this_method": false}, "notes_on_the_results": {"notes": ["Part of In 5p lies far down, among the s bands, which pull its lower mark down to −14.4 eV, and can pull its centre too, which comes out at −4.32 eV, so neither is given as a value.", "Part of Np 6d lies far down, among the s bands, which pull its lower mark down to −14.6 eV, and can pull its centre too, which comes out at −4.33 eV, so neither is given as a value.", "The remaining notes are on the crystal's structure and ground state.", "The magnetic order is undecided, since the lowest states are too close to rank with confidence.", "The gap depends on the order: in r²SCAN+U and on the same k-points, another state, with a net moment of 4.0 μB per formula unit, has a gap that is 0.11 eV narrower.", "The electrons with a U may settle in several states, and this is the lowest that a search found in this cell."]}, "run_times": {"this_property": ["r²SCAN+U single point with density of states (12 atoms, 4×4×4 k-mesh, 9×9×9 k-mesh for the density of states, spin-polarised): 1.7 min on 16 vCPUs (AMD EPYC)."]}}